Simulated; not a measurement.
{"formula": "RhPSe", "space_group": "P2_13", "property": "point defect", "of": {"defect": "interstitial H"}, "method": {"name": "r²SCAN supercell at one k-point, searched from several starting structures in PBEsol, corrected for its size, and set against HSE06's band edges", "program": "VASP 6.6.1, with our DFT code for the band edges and the permittivity, and pydefect 0.10.1 for the correction", "known_error": "Hydrogen's levels were 0.07 eV from measured ones on average in eight semiconductors; formation energies were 0.5 eV off for Schottky and Frenkel pairs, nearly all in halides, and a like calculation of neutral oxygen vacancies was 0.8 eV off."}, "notes": ["H₂ is taken as no richer than at 1000 K and 1 bar, and all else is at 0 K.", "Only its likeliest places were calculated, so a lower one may have been missed. Only the nearest neighbours are listed, so longer bonds may be left out.", "The remaining notes are on the crystal's structure and ground state.", "A real form can lie above another if it is made at high pressure or temperature. DFT can also misrank two forms, as r²SCAN puts rutile above anatase, and hcp Co above bcc.", "The gap in r²SCAN is typically 20 to 30% too narrow, by our tests."], "structure": {"cell": {"a": 5.826}, "sites": [["Rh", "4a", 0.0138, 0.0138, 0.0138], ["P", "4a", 0.6135, 0.6135, 0.6135], ["Se", "4a", 0.3847, 0.3847, 0.3847]], "relaxed_in": "r²SCAN", "starting_structure": "a calculated one from the Materials Project"}, "values": {"host_band_gap_eV": 1.85, "stable_charges": [1, -1], "transition_levels": [{"charges": "+1/-1", "above_valence_band_eV": 1.25, "below_conduction_band_eV": 0.6}], "formation_energy_with_fermi_level_at_valence_band_top_eV": {"+1": 0.81, "-1": 3.3}, "formation_energy_with_fermi_level_in_mid_gap_eV": 1.73, "growth_for_these_energies": {"favours_the_defect": "most", "chemical_potentials_from_elements_at_0_K_eV": {"H": -0.71}, "in_equilibrium_with": ["H₂ gas at 1000 K and 1 bar"]}}, "ground_state": {"method": "r²SCAN", "program": "our DFT code", "energy_above_hull_meV_per_atom": 20, "magnetic_order": "none"}, "notes_on_the_results": {"notes": ["Charges from +1 to −1 were calculated, in a supercell of 48 atoms whose images lie 10.1 Å apart. There, at one mean-value k-point, away from Γ, VASP relaxed 13 defect structures with PBEsol, and then, with r²SCAN, the best at each charge that the defect held. A relaxation stops, often at its first step in the second functional, once it is predicted to gain under 4 meV more in the first or 8 meV in the second, and that gain is counted. One that runs out of steps may have up to 50 meV left. The size correction (after Kumagai and Oba) uses a static permittivity of 20.", "Aligned by the mean electrostatic potential, HSE06's valence-band top lies 0.29 eV below r²SCAN's, and its conduction-band bottom 0.18 eV above r²SCAN's, whose gap is 1.38 eV with the supercell's settings. Unless it is said below, a deep level stays put while those edges move, so its depth changes by that edge's shift.", "The level (+1/−1) takes more than one electron at once (negative U), and there the charge 0 lies 0.59 eV higher by a hydrogen-like estimate.", "At a charge of +1, it has 1 Rh at 1.56 Å and 1 P at 1.69 Å. At a charge of −1, it has 1 P at 1.41 Å.", "The remaining notes are on the crystal's structure and ground state.", "The crystal lies 20 meV per atom above another structure of this formula, one from Alexandria in space group Pca2_1."]}, "run_times": {"this_property": ["Our DFT code, r²SCAN single point (12 atoms, 54 k-points): 7 s on 4 vCPUs (AMD EPYC).", "Our DFT code, HSE06 single point with band energies (12 atoms, 5×5×5 k-mesh, bands at 3 k-points): 1.7 min on 16 vCPUs (AMD EPYC).", "Our DFT code, r²SCAN single point with band energies (12 atoms, 5×5×5 k-mesh, bands at 4 k-points): 11 s on 4 vCPUs (AMD EPYC).", "Our DFT code, r²SCAN DFPT Γ-point phonons, permittivity and Born charges with their ground state (12 atoms, 5×5×5 k-mesh, further k-points of its own for the field's response): 39 s on 16 vCPUs (AMD EPYC).", "pydefect, finite-size charge corrections, 13 runs: 2 s each on 4 vCPUs, summing to 26 s.", "Its runs, timed or not, include those on the perfect crystal, and any on an element, but not those behind its hull of competing phases."]}}